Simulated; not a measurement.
{"formula": "CsNO3", "space_group": "P3_1", "property": "relaxed structure and ground state", "method": {"name": "rVV10", "program": "VASP 6.6.1", "in_general": "The crystal is relaxed with density functional theory in VASP, a plane-wave PAW code, using rVV10, a nonlocal van der Waals functional, with spin. DFT starts from a learned potential's guess (PET-MAD or PET-OMat) where that lies near the starting structure, and from the starting structure too where the guess goes far. A few collinear magnetic orders are tried wherever a moment survives, and the relaxation keeps the starting symmetry unless such an order lowers it. All this is at 0 K, for perfectly ordered crystals, without zero-point energy, spin–orbit coupling or a Hubbard U. VASP gives the energies, forces and stresses, and our own optimiser moves the atoms and the cell, with the stress corrected for the finite cutoff."}, "structure": {"cell": {"a": 10.798, "c": 7.649}, "sites": [["Cs", "3a", 0.0987, 0.2205, 0], ["Cs", "3a", 0.1101, 0.5556, 0.3494], ["Cs", "3a", 0.4455, 0.2295, 0.3732], ["N", "3a", 0.0975, 0.8974, 0.138], ["N", "3a", 0.1346, 0.5966, 0.8253], ["N", "3a", 0.4659, 0.226, 0.9028], ["O", "3a", 0.0122, 0.2379, 0.4327], ["O", "3a", 0.0675, 0.8147, 0.2679], ["O", "3a", 0.0742, 0.4642, 0.7962], ["O", "3a", 0.0998, 0.6464, 0.9551], ["O", "3a", 0.1104, 0.1063, 0.377], ["O", "3a", 0.2334, 0.684, 0.7225], ["O", "3a", 0.4187, 0.309, 0.941], ["O", "3a", 0.4217, 0.1457, 0.7699], ["O", "3a", 0.5607, 0.2232, 0.0006]], "relaxed_in": "rVV10", "starting_structure": "a calculated one from the Materials Project", "before_relaxation": {"space_group": "P3_1", "cell": {"a": 10.846, "c": 7.681}, "sites": [["Cs", "3a", 0.099, 0.2217, 0], ["Cs", "3a", 0.1089, 0.5537, 0.3512], ["Cs", "3a", 0.4451, 0.2305, 0.3765], ["N", "3a", 0.0977, 0.8997, 0.1348], ["N", "3a", 0.136, 0.5983, 0.8257], ["N", "3a", 0.4677, 0.2278, 0.9083], ["O", "3a", 0.0091, 0.2324, 0.4275], ["O", "3a", 0.0718, 0.8179, 0.2624], ["O", "3a", 0.0745, 0.4668, 0.8003], ["O", "3a", 0.103, 0.6503, 0.9523], ["O", "3a", 0.1097, 0.1049, 0.3781], ["O", "3a", 0.2337, 0.6821, 0.7225], ["O", "3a", 0.4222, 0.3107, 0.9466], ["O", "3a", 0.4229, 0.1486, 0.7768], ["O", "3a", 0.561, 0.224, 0.0044]]}}, "values": {"volume_Å3_per_atom": 17.16, "density_g_per_cm3": 3.77, "formation_energy_eV_per_atom": -1.115, "band_gap_eV": 3.29, "least_direct_gap_eV": 3.31, "magnetic_order": "none"}, "notes_on_the_results": {"notes": ["Relaxed CsNO₃: space group P3_1, 45 atoms in the primitive cell, 17.16 Å³ per atom, 3.77 g/cm³", "Neighbours: Cs1 and Cs3 have 12 O at 3.09 to 3.56 Å [more O from 4.16 Å]. Cs2 has 11 O at 3.11 to 3.52 Å [1 more O at 3.71 Å]. N1, N2 and N3 have 3 O at 1.26 to 1.28 Å. O1, O2, O4, O5, O6, O7, O8 and O9 have 1 N at 1.26 to 1.28 Å and 4 Cs at 3.09 to 3.56 Å. O3 has 1 N at 1.26 Å and 3 Cs (1 at 3.10, 1 at 3.18 and 1 at 3.52 Å). The shortest Cs–N distance is 3.57 Å.", "Formation energy: −1.115 eV per atom, from bcc Cs (space group Im-3m), N₂ molecules and O₂ molecules.", "Magnetism: no moments survive from a start with parallel spins.", "Band gap (rVV10): 3.29 eV, indirect, from Γ to L. The least direct gap is 3.31 eV, at L."]}, "run_times": {"this_calculation": ["The learned potential PET-MAD, first guess at the structure, which DFT may not use (45 atoms): 22 s on 4 vCPUs (Intel Xeon).", "VASP, rVV10 single point, 2 runs (45 atoms): 3.0 min (9 k-points, spin-polarised, light settings) and 5.5 min (36 k-points) on 32 vCPUs.", "The learned potential PET-OMat, finite-difference Hessian to precondition DFT's relaxation (45 atoms): 19 s on 4 vCPUs (AMD EPYC).", "VASP, rVV10 relaxation (45 atoms, 9 k-points, 5 steps): 7.2 min on 32 vCPUs (Intel Xeon).", "VASP, rVV10 single point with band energies (45 atoms, 12 k-points, bands at 29 k-points): 7.7 min on 32 vCPUs (Intel Xeon).", "Together these used 12 vCPU-hours."]}}